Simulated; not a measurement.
{"formula": "La3SbO3", "space_group": "C2/m", "property": "point defect", "of": {"defect": "La vacancy", "site": ["La", "4i", 0.1279, 0, 0.8989]}, "method": {"name": "r²SCAN supercell at one k-point, searched from several starting structures in PBEsol, corrected for its size, and set against HSE06's band edges", "program": "VASP 6.6.1, with our DFT code for the band edges and the permittivity, and pydefect 0.10.1 for the correction"}, "notes": ["The band edges are HSE06's, by our DFT code, 1.3 eV apart. Aligned by the mean electrostatic potential, HSE06's valence-band top lies 0.09 eV below r²SCAN's, and its conduction-band bottom 0.21 eV above r²SCAN's, whose gap is 0.99 eV with the supercell's settings. These values leave out spin–orbit coupling, which narrows the ground state's gap by 0.03 eV. Unless it is said below, a deep level stays put while those edges move, so its depth changes by that edge's shift."], "caution": "Some of these results are doubtful; see the notes after them.", "values": {"stable_charges": null, "transition_levels": null, "formation_energy_with_fermi_level_at_valence_band_top_eV": null, "formation_energy_with_fermi_level_in_mid_gap_eV": null}, "structure": {"cell": {"a": 13.893, "b": 4.123, "c": 12.379, "beta": 118.66}, "sites": [["La", "4i", 0.1192, 0, 0.4442], ["La", "4i", 0.1279, 0, 0.8989], ["La", "4i", 0.3462, 0, 0.7933], ["Sb", "4i", 0.377, 0, 0.317], ["O", "4i", 0.064, 0, 0.2024], ["O", "4i", 0.3104, 0, 0.589], ["O", "4i", 0.3392, 0, 0.9883]], "relaxed_in": "r²SCAN", "starting_structure": "a measured one from the Crystallography Open Database"}, "ground_state": {"method": "r²SCAN", "program": "our DFT code", "energy_above_hull_meV_per_atom": 0, "magnetic_order": "none"}, "notes_on_the_results": {"notes": ["Charges from +1 to −3 were calculated, in a supercell of 70 atoms whose images lie 12.4 Å apart. There, at one mean-value k-point, away from Γ, VASP relaxed 21 defect structures with PBEsol, and then, with r²SCAN, the best at each charge that the defect held. A relaxation stops, often at its first step in the second functional, once it is predicted to gain under 4 meV more in the first or 8 meV in the second, and that gain is counted. One that runs out of steps may have up to 50 meV left. The size correction (after Kumagai and Oba) uses a static permittivity of 23 to 31 by axis. Of three sites it is on the one that is lowest at a charge of −3, by 0.89 and 1.34 eV in PBEsol. Its other charges were started only there, and on another site its levels may differ.", "The defect's levels aren't settled, since at a charge of −1 a run didn't finish or didn't settle.", "The study goes on without counting those runs of the defect, so none of the numbers below is settled. That leaves no calculated state at a charge of −1, though one there may be stable. It may lie far lower, so any formation energy below may be far too high, and any charge beyond those that were calculated is a guess. As the Fermi level rises through the gap, the defect's charge goes from 0 to −1, then −2, then −3. (0/−1) isn't settled: at a charge of 0, a further hole may well be held like the one before it, but this method can't show by how much. (−1/−2) isn't settled: at a charge of −1, a state that holds its hole may be missing. (−2/−3) is shallow: no deeper state of its hole was found, and a hydrogen-like model with a calculated band mass of 0.39 free-electron masses binds it by roughly 0.065 eV. It isn't known whether the defect can turn positive.", "At a charge of −3, its 4 nearest O (at first 2.34 to 2.59 Å away) move by 0.3 to 0.9 Å outwards.", "Formation energy, not settled: 0.59 eV with the Fermi level in mid-gap (2.44 eV or less at the valence-band top and −1.36 eV at the conduction-band bottom), under the conditions of growth that favour the defect most, with a chemical potential, counted from the element at 0 K, of −1.88 eV for La, in equilibrium with solid La₂O₃ from the Materials Project and solid La₂SbO₂ from our own calculations. Under the conditions that favour it least, it costs 1.27 eV more. Where the energy is below zero, the defect would form until it had moved the Fermi level.", "At a charge of −1 at least one starting structure didn't settle, or rearranged the whole cell, and is left out. At a charge of −1 or above, the vacancy's holes can bond the anions around it in many ways. So further starting structures brought those anions together, or moved one towards the empty site. The most promising new structures, if any, were also relaxed in r²SCAN, and count where it finds them clearly lower. A still lower one isn't ruled out. Much of the conduction-band bottom lies on La, whose 4f levels r²SCAN misplaces, so the defect's levels are less sure than usual.", "The remaining notes are on the crystal's structure and ground state.", "At its size, the gap in r²SCAN is typically 20 to 40% too narrow, by our tests, and can be under half the real one."], "on_the_method": {"known_error": "This sort of defect wasn't checked systematically, but donors' levels deeper than 0.1 eV were 0.4 eV from measured ones on average, and anion vacancies' 0.6 eV; formation energies were 0.5 eV off for Schottky and Frenkel pairs, nearly all in halides, and a like calculation of neutral oxygen vacancies was 0.8 eV off."}}, "run_times": {"this_property": ["Our DFT code, HSE06 single point with band energies (14 atoms, 54 k-points, bands at 4 k-points): 6.5 min on 16 vCPUs (AMD EPYC).", "Our DFT code, r²SCAN single point with band energies (14 atoms, 100 k-points, bands at 4 k-points): 23 s on 4 vCPUs (AMD EPYC).", "Our DFT code, r²SCAN DFPT Γ-point phonons, permittivity and Born charges with their ground state (14 atoms, 80 k-points, 405-point k-mesh for the density and further k-points of its own for the field's response): 3.0 min on 16 vCPUs (AMD EPYC).", "pydefect, finite-size charge corrections, 22 runs: 2 to 3 s each on 4 vCPUs, summing to 49 s.", "Its runs, timed or not, include those on the perfect crystal, and any on an element, but not those behind its hull of competing phases."]}}